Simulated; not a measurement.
{"formula": "SrInBi", "space_group": "Pnma", "property": "Bader charges", "method": {"name": "r²SCAN+rVV10, with Bader's analysis of the density", "program": "our DFT code", "known_error": "In our tests on over 100 crystals, our DFT code's and VASP's mean charges of an element differed by 0.01 e in the median, and by about 0.3 e at most, in perchlorates, where our DFT code's match a calculation with all the electrons."}, "notes": ["A Bader charge is not an oxidation state: in a salt it's usually smaller, and in an alloy it also counts how the atoms share the space.", "Our own script averages the atoms' charges, and gives any maximum of the density on a bond between two like atoms of a non-metal or metalloid to those atoms.", "Electrons between the atoms, as in an electride, count as an atom's unless the density has a maximum there.", "The values leave out spin–orbit coupling."], "caution": "The crystal's structure or ground state is in some doubt; see the notes after the results.", "structure": {"cell": {"a": 8.256, "b": 5.033, "c": 10.002}, "sites": [["Sr", "4c", 0.1431, 0.25, 0.1739], ["In", "4c", 0.4911, 0.25, 0.9328], ["Bi", "4c", 0.1426, 0.25, 0.835]], "relaxed_in": "r²SCAN+rVV10", "starting_structure": "a calculated one from the Alexandria database"}, "values": {"mean_charges_e": {"Sr": 1.41, "In": -0.09, "Bi": -1.31}, "mean_basin_volumes_Å3": {"Sr": 22.2, "In": 31.5, "Bi": 50.2}}, "ground_state": {"method": "r²SCAN+rVV10", "program": "our DFT code", "energy_above_hull_meV_per_atom": 15, "magnetic_order": "none"}, "notes_on_the_results": {"notes": ["The remaining notes are on the crystal's structure and ground state.", "The ground state's bands, in r²SCAN+rVV10, touch or overlap only slightly, and that functional can close a real gap."]}, "run_times": {"this_property": ["Our DFT code, r²SCAN+rVV10 single point with Bader charges (12 atoms, 224 k-points): 20 s on 16 vCPUs (AMD EPYC)."]}}